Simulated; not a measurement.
{"formula": "Sc4Co3Al16", "space_group": "P4/mmm", "property": "Bader charges", "method": {"name": "r²SCAN, with Bader's analysis of the density", "program": "our DFT code", "known_error": "In our tests on over 100 crystals, our DFT code's and VASP's mean charges of an element differed by 0.01 e in the median, and by about 0.3 e at most, in perchlorates, where our DFT code's match a calculation with all the electrons."}, "notes": ["Sites are numbered by element in the order of the structure's list, and are given only where an element's atoms differ by 0.05 e or more.", "A Bader charge is not an oxidation state: in a salt it's usually smaller, and in an alloy it also counts how the atoms share the space.", "Our own script averages the atoms' charges, and gives any maximum of the density on a bond between two like atoms of a non-metal or metalloid to those atoms.", "Electrons between the atoms, as in an electride, count as an atom's unless the density has a maximum there.", "The remaining notes are on the crystal's structure and ground state.", "r²SCAN puts the magnetic metals Cr, Fe and Co too low in energy beside many of their compounds, so one that has been made can seem unstable, most of all where that element is among its competing phases."], "structure": {"cell": {"a": 5.863, "c": 10.815}, "sites": [["Sc", "4i", 0, 0.5, 0.1918], ["Co", "1a", 0, 0, 0], ["Co", "2e", 0, 0.5, 0.5], ["Al", "2g", 0, 0, 0.2117], ["Al", "2h", 0.5, 0.5, 0.1934], ["Al", "4j", 0.2744, 0.2744, 0], ["Al", "8r", 0.2501, 0.2501, 0.3812]], "relaxed_in": "r²SCAN", "starting_structure": "a calculated one from the Alexandria database"}, "values": {"mean_charges_e": {"Sc": 1.36, "Co": -3.99, "Al": 0.41}, "charges_of_unlike_sites_e": {"Co1": -3.86, "Co2": -4.05, "Al1": -0.03, "Al2": -0.53, "Al3": 0.18, "Al4": 0.86}, "mean_basin_volumes_Å3": {"Sc": 11.7, "Co": 30.2, "Al": 14.7}}, "ground_state": {"method": "r²SCAN", "program": "our DFT code", "energy_above_hull_meV_per_atom": 32, "magnetic_order": "none"}, "run_times": {"this_property": ["Our DFT code, r²SCAN single point with Bader charges (23 atoms, 294 k-points): 20 s on 16 vCPUs (AMD EPYC)."]}}